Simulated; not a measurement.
{"formula": "PuAlB4", "space_group": "Pbam", "property": "orbital make-up of the electronic states", "method": {"name": "r²SCAN, with Löwdin's projections of the states", "program": "our DFT code", "known_error": "In our tests on 61 crystals, our DFT code and VASP agreed within 0.05 eV on a centre and 1 point on a share nine times in ten, but another choice of orbitals often changes a share by 10 to 60% of itself, and typically moves a centre by 0.1 eV, or by 0.3 for an early metal's d and 0.7 for a metal's p."}, "notes": ["Our DFT code projects the states on free atoms' orbitals, made orthogonal by Löwdin's method, and our own script averages over energy, so counts and shares are approximate.", "A shell's centre is the mean energy of the middle 80% of its filled states, over all its element's atoms, and its marks are the means around their 10% and 90% points. Its count includes its share of the bonds, so a formally empty shell has one too.", "Energies are from the Fermi level, and states are counted down to −12 eV, or −17 for Pu 6d, Al 3p and B 2p. A shell may have gaps between its marks, so its centre is a mean and needn't be a level. Weight in a distant band can pull a mark far out, and the centre too.", "In reality the 5f states of Pu are much changed by spin–orbit coupling and by correlation, which are left out, so their figures are only a rough guide.", "Densities of states are of both spins, and are converged to about 5%, except beside narrow peaks and in dips. Those at the Fermi level are averaged over about 0.1 eV, so beside a steep edge they take in its tail.", "The rest of the states lies in shells that aren't named, such as most elements' outer s, or in no orbital, as between the atoms. Most metals' empty p shells aren't projected on, so their neighbours' counts and shares take in part of that weight.", "The d shell of Pu is wide enough to take in part of the neighbours' states, so its weight in the filled states and at the Fermi level can be too high.", "The remaining notes are on the crystal's structure and ground state.", "A partly filled 5f shell has several states in r²SCAN, and a calculation can end in one that is up to 0.1 eV per atom above the lowest, with another gap and another ranking of the magnetic orders. In our tests, r²SCAN's volumes for metals with moments on plutonium ran from 6% too small to 10% too large.", "The ground state's moments on plutonium are the spins alone, without the orbital moments that spin–orbit coupling brings. The real moments on plutonium, and their order, may be quite different, and in many such metals they vanish.", "DFT can miss strong correlation in the 5f bands of plutonium, so the real states at the Fermi level may be quite different.", "r²SCAN can give a metal moments that are too large, or that the real one lacks, and can choose the wrong order."], "caution": "Some of these results are doubtful; see the notes after them.", "structure": {"cell": {"a": 5.947, "b": 11.528, "c": 3.587}, "sites": [["Pu", "4g", 0.1287, 0.1507, 0], ["Al", "4g", 0.1376, 0.4099, 0], ["B", "4h", 0.0271, 0.693, 0.5], ["B", "4h", 0.114, 0.5467, 0.5], ["B", "4h", 0.1322, 0.969, 0.5], ["B", "4h", 0.2098, 0.8122, 0.5]], "relaxed_in": "r²SCAN", "starting_structure": "a calculated one from the Alexandria database"}, "values": {"filled_shells": {"Pu 6d": {"electrons_per_atom": 2.5, "centre_eV": -4.52, "lower_mark_eV": -10.2, "upper_mark_eV": -0.8}, "Pu 5f": {"electrons_per_atom": 5.4, "centre_eV": -0.69, "lower_mark_eV": -2.3, "upper_mark_eV": -0.1}, "Al 3p": {"electrons_per_atom": 1.4, "centre_eV": -5.88, "lower_mark_eV": -12.1, "upper_mark_eV": -1.9}, "B 2p": {"electrons_per_atom": 2.4, "centre_eV": -4.31, "lower_mark_eV": -9.2, "upper_mark_eV": -1.5}}, "states_at_the_fermi_level_per_eV_per_atom": 0.11, "mean_states_per_eV_per_atom_in_ranges_from_the_fermi_level": {"−1.5 to 0 eV": 0.69, "−0.3 to 0 eV": 0.71, "0 to 0.3 eV": 0.12, "0 to 1.5 eV": 0.32}, "shares_at_the_fermi_level_percent": {"Pu 5f": 87, "B 2p": 6, "Pu 6d": 5, "Al 3p": 1, "the rest": 2}, "states_at_the_fermi_level_per_eV_per_atom_of_its_element": {"Pu 6d": 0.03, "Pu 5f": 0.57, "Al 3p": 0.004, "B 2p": 0.01}}, "ground_state": {"method": "r²SCAN", "program": "our DFT code", "energy_above_hull_meV_per_atom": 19, "magnetic_order": "antiferromagnetic"}, "notes_on_the_results": {"notes": ["Averaged over about 0.1 eV, the curve that gives the ranges' means has 0.406 at its own Fermi level, so the figures at the Fermi level depend much on how the states are smeared and sampled.", "Within 1.5 eV of the Fermi level the density of states, per eV and atom and averaged over about 0.1 eV, is highest (1.18) at −0.40 eV. It stays above half of that from −1.03 to −0.03 eV. Within 1.5 eV of the Fermi level it is lowest (0.091) at +0.15 eV."]}, "run_times": {"this_property": ["Our DFT code, r²SCAN single point with density of states (24 atoms, 180 k-points, 1,188-point k-mesh for the density of states, spin-polarised): 6.1 min on 16 vCPUs (Intel Xeon)."]}}